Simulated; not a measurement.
{"formula": "PuRhP", "space_group": "P6_3/mmc", "property": "band gap", "method": {"name": "HSE06, without phonons or spin–orbit coupling", "program": "dft", "known_error": "In our tests HSE06 closed several narrow gaps, of up to 0.3 eV, and an optical one of 0.75 eV. A zero can also be false where the real crystal has a lower symmetry."}, "notes": ["The remaining notes are on the crystal's structure and ground state.", "A partly filled 5f shell has several states in r²SCAN, and a calculation can end in one that is up to 0.1 eV per atom above the lowest, with another gap and another ranking of the magnetic orders. In our tests, r²SCAN's volumes for metals with moments on plutonium ran from 6% too small to 10% too large.", "The ground state's moments on plutonium are the spins alone, without the orbital moments that spin–orbit coupling brings. The real moments on plutonium, and their order, may be quite different, and in many such metals they vanish.", "DFT can miss strong correlation in the 5f bands of plutonium, so the real states at the Fermi level may be quite different.", "r²SCAN can give a metal moments that are too large, or that the real one lacks, and can choose the wrong order."], "caution": "Some of these results are doubtful; see the notes after them.", "structure": {"cell": {"a": 4.101, "c": 7.682}, "sites": [["Pu", "2a", 0, 0, 0], ["Rh", "2c", "1/3", "2/3", 0.25], ["P", "2d", "1/3", "2/3", 0.75]], "relaxed_in": "r²SCAN", "starting_structure": "a calculated one from the Open Quantum Materials Database"}, "values": {"band_gap_eV": 0.0}, "ground_state": {"method": "r²SCAN", "program": "dft", "energy_above_hull_meV_per_atom": 0, "band_gap_eV": 0.0, "band_gap_with_spin_orbit_eV": 0.0, "magnetic_order": "antiferromagnetic"}, "notes_on_the_results": {"notes": ["HSE06's state is the lower of two that were found with the d or f orbitals filled differently, by 4 meV per atom.", "The remaining notes are on the crystal's structure and ground state.", "Spin–orbit coupling takes the ground state's density of states at the Fermi level from 0.60 to 0.18 per eV per atom. So large a change may come from a sharp peak, and is then unreliable."]}, "run_times": {"this_property": ["HSE06 single point with band energies, 2 runs (12 atoms, 72 k-points, bands at 11 k-points, spin-polarised): 36 min each on 16 vCPUs (Intel Xeon).", "PBEsol+U single point, 3 runs (12 atoms, 12 k-points, spin-polarised): 18 s to 2.8 min each on 4 vCPUs (Intel Xeon), summing to 3.4 min.", "PBEsol+U search for the lowest filling of the orbitals (12 atoms, 12 k-points, spin-polarised, light settings): 4.7 min on 4 vCPUs (Intel Xeon).", "HSE06 single point with band energies, with its SCF unconverged, 4 runs (12 atoms, 72 k-points, bands at 11 k-points, spin-polarised): 4.9 to 7.7 min each on 16 vCPUs (Intel Xeon), summing to 26 min.", "Together these used 26 vCPU-hours."]}}